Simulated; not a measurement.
{"formula": "MoTe2", "space_group": "P6_3/mmc", "property": "point defect", "of": {"defect": "F on Te's site"}, "method": {"name": "DD-RSH-CAM supercell at one k-point, with the atoms relaxed from where r²SCAN+rVV10 left them after a search in PBEsol, and corrected for its size, with r²SCAN+rVV10's changes of energy in a larger supercell of 114 atoms", "program": "VASP 6.6.1, with our DFT code for the band gap and the permittivities, and pydefect 0.10.1 for the correction", "known_error": "Seventeen donors' levels were 0.19 eV from measured ones on average, but the six deeper than 0.1 eV were 0.4 off and the worst 1.7; those tests had no larger supercell and no relaxation in the hybrid."}, "notes": ["Charges from +1 to −1 were calculated, in a supercell of 54 atoms whose images lie 10.6 Å apart. There, at one mean-value k-point, away from Γ, VASP relaxed nine defect structures with PBEsol, and then, with r²SCAN+rVV10, the best at each charge that the defect held. A relaxation stops, often at its first step in the second functional, once it is predicted to gain under 4 meV more in the first or 8 meV in the second, and that gain is counted. One that runs out of steps may have up to 50 meV left. The size correction (after Kumagai and Oba) uses a static permittivity of 9 to 20 by axis.", "Only the nearest neighbours are listed, so longer bonds may be left out.", "The remaining notes are on the crystal's structure and ground state.", "Without spin–orbit coupling, a narrow gap in r²SCAN+rVV10 of a compound of Sb, Te, Hg or Tl can be too wide as well as too narrow."], "values": {"host_band_gap_eV": 1.15, "stable_charges": [1, 0], "transition_levels": [{"charges": "+1/0", "above_valence_band_eV": 0.41, "below_conduction_band_eV": 0.74}], "capture_of_a_carrier": {"charge_before": 1, "captures": "electron", "zero_phonon_line_eV": 0.74, "relaxation_energy_eV": 0.28, "mean_phonon_energy_meV": 12, "huang_rhys_factor": 22.4, "classical_barrier_to_nonradiative_capture_eV": 0.19, "emission_peak_if_radiative_eV": 0.46, "emission_width_at_300_K_eV": 0.28}}, "structure": {"cell": {"a": 3.542, "c": 14.18}, "sites": [["Mo", "2c", "1/3", "2/3", 0.25], ["Te", "4f", "1/3", "2/3", 0.6234]], "relaxed_in": "r²SCAN+rVV10", "starting_structure": "a measured one from the Crystallography Open Database"}, "ground_state": {"method": "r²SCAN+rVV10", "program": "our DFT code", "energy_above_hull_meV_per_atom": 0, "magnetic_order": "none"}, "notes_on_the_results": {"notes": ["VASP then relaxed the perfect cell and four of the defect's structures in DD-RSH-CAM, on the same lattice but without dispersion forces. The perfect cell's atoms moved by up to 0.02 Å, which gained 0.14 eV, and the defect's structures were given the same moves beforehand. The valence-band top is the perfect cell's highest level, moved by r²SCAN's step from its k-point to the true top. The gap of 1.15 eV is DD-RSH-CAM's by our DFT code on r²SCAN's structure, plus the 0.02 eV by which relaxing widened it at the cell's k-point. These values leave out spin–orbit coupling, which narrows the ground state's gap by 0.02 eV. DD-RSH-CAM's share of exact exchange falls from 100% at short range to 6% at long range, which is the inverse of the crystal's electronic permittivity, and is half way between at 0.4 Å. Where a band edge is made of d levels whose shell isn't full, DD-RSH-CAM's gap can be far too wide: by 1 to 3 eV in the monoxides from MnO to NiO (Liu et al., 2020, J. Phys.: Condens. Matter 32, 015502). In our tests it is 0.7 eV too wide in TiO₂, whose shell is empty, and in LiCoO₂, whose cobalt has no moment, it is 6.5 eV where HSE06 gives 4.2.", "With r²SCAN+rVV10, VASP also relaxed the states that are stable or nearly so in a larger supercell, of 114 atoms whose images lie 15.4 Å apart, and corrected them likewise. That changed their energies by −0.10 eV at +1, 0.00 eV at 0 and −0.05 eV at −1. DD-RSH-CAM wasn't run in that cell, and its energies at those charges are given the same changes.", "As the Fermi level rises through the gap, the defect's charge goes from +1 to 0. (+1/0) lies 0.41 eV above the valence-band top and 0.74 eV below the conduction-band bottom. No negative state was found to be stable in the gap (though the crossing (0/−1) lies only 0.17 eV inside the conduction band).", "Counting from the valence-band top, the study from r²SCAN+rVV10's energies, in HSE06's gap of 1.2 eV, has (+1/0) at 0.76 eV. That puts (+1/0) 0.43 eV below HSE06's conduction-band bottom.", "At a charge of +1, it has 3 Mo at 2.24 Å, where Te had 3 Mo at 2.71 Å, and lies 0.7 Å off the site. At a charge of 0, with one unpaired electron and 49% of the atoms' spin on one Mo, it has 3 Mo at 2.14 to 2.90 Å, where Te had 3 Mo at 2.71 Å, and lies 0.7 Å off the site.", "At a charge of −1 it can rearrange, but the best such structure that was found misses being stable by 0.17 eV where it comes nearest: it has 2 Mo at 2.14 Å, where Te had 3 Mo at 2.71 Å, and lies 0.7 Å off the site.", "The defect's own relaxation in DD-RSH-CAM gained 0.00 eV at +1, 0.09 eV at 0 and 0.01 eV at −1.", "At a charge of +1 the defect can capture an electron from the conduction-band bottom, which frees 0.74 eV. The atoms then move, by 4.9 amu^½ Å in mass-weighted distance, and give 0.28 eV to phonons, so the emission peaks at 0.46 eV. By the forces that set off that motion, the phonons' mean energy is 12 meV, and so the Huang–Rhys factor is 22. That makes the band 0.14 eV wide at half its height in the cold, and 0.28 eV at 300 K. The two states' parabolas cross 0.19 eV up, which is the classical barrier to capture without light. Any error in DD-RSH-CAM's gap passes into these energies. Stiff modes rule the phonons' mean energy, so the Huang–Rhys factor is a lower bound. This hybrid's light wasn't checked against measurement."]}, "run_times": {"this_property": ["Our DFT code, r²SCAN DFPT permittivity and Born charges with their ground state (6 atoms, 243 k-points, 243-point k-mesh for the density and further k-points of its own for the field's response): 26 s on 4 vCPUs (Intel Xeon 6975P-C).", "Our DFT code, RPA@r²SCAN dielectric matrix at one q-point with its ground state (6 atoms, 9 k-points, 643 empty bands, 150 eV screening cutoff): 11 s on 16 vCPUs (AMD EPYC).", "Our DFT code, DD-RSH-CAM single point, 2 runs (6 atoms, 128 k-points): 24 s each on 16 vCPUs.", "Our DFT code, DD-RSH-CAM's screened stand-in single point with band energies (6 atoms, 128 k-points, bands at 3 k-points): 55 s on 16 vCPUs (AMD EPYC).", "Our DFT code, r²SCAN single point, 2 runs (6 atoms): 9 s (363 k-points) and 11 s (98 k-points) on 4 vCPUs.", "Our DFT code, r²SCAN single point with band energies, 3 runs (6 atoms): from 5 s (243 k-points, bands at 14 k-points) to 10 s (243 k-points, bands at 91 k-points) on 4 vCPUs, summing to 21 s.", "Our DFT code, HSE06 single point with band energies (6 atoms, 128 k-points, bands at 3 k-points): 39 s on 16 vCPUs (AMD EPYC).", "Our DFT code, HSE06 single point (6 atoms, 128 k-points): 21 s on 16 vCPUs (AMD EPYC).", "Our DFT code, r²SCAN DFPT Γ-point phonons, permittivity and Born charges with their ground state (6 atoms, 243 k-points, 243-point k-mesh for the density and further k-points of its own for the field's response): 24 s on 16 vCPUs (AMD EPYC).", "pydefect, finite-size charge corrections, 17 runs: 2 to 3 s each on 4 vCPUs, summing to 38 s.", "Its runs, timed or not, include those on the perfect crystal, and the semilocal search for the defect's structures."]}}